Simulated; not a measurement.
{"formula": "Co3(P2O7)2", "space_group": "P2_1/c", "property": "orbital make-up of the electronic states", "method": {"name": "r²SCAN+U (U = 2.3 eV on Co), with Löwdin's projections of the states", "program": "our DFT code", "known_error": "In our tests on eleven compounds of Cr to Ni, VASP's U, which acts on other orbitals than our DFT code's, gave the d states 1 to 9 points more of the valence edge, in one made the lowest empty state another band's, and moved the d states' centre up by up to 0.4 eV and the anion's p down by up to 0.6 in the five where those were compared, while another choice of orbitals often changes a share by 10 to 60% of itself."}, "notes": ["Our DFT code projects the states on free atoms' orbitals, made orthogonal by Löwdin's method, and our own script averages over energy, so counts and shares are approximate.", "A shell's centre is the mean energy of the middle 80% of its filled states, over all its element's atoms, and its marks are the means around their 10% and 90% points. Its count includes its share of the bonds, so a formally empty shell has one too.", "What a shell has below the lowest energy that is counted, as in the 2s bands of N, O and F, is left out, so its count can be short.", "Energies are from the valence-band top, and states are counted down to −12 eV. A shell may have gaps between its marks, so its centre is a mean and needn't be a level. Weight in a distant band can pull a mark far out, and the centre too.", "The U lowers the filled states of the shell that it acts on and raises the empty ones, so these figures depend on its size.", "The shares of the highest filled and the lowest empty state are means over any states that are degenerate with them. Those within 0.3 eV can differ, since a flatter band nearby can outweigh that state.", "The rest of the states lies in shells that aren't named, such as most elements' outer s, or in no orbital, as between the atoms. Most metals' empty p shells aren't projected on, so their neighbours' counts and shares take in part of that weight.", "The remaining notes are on the crystal's structure and ground state.", "In our tests on oxides, the gap in r²SCAN with a U missed measured ones by 0.5 eV on average, and was about as often too wide as too narrow.", "r²SCAN+U can choose the wrong magnetic order, or give one to a crystal that really has none."], "caution": "The crystal's structure or ground state is in some doubt; see the notes after the results.", "values": {"filled_shells": {"Co 3d": {"electrons_per_atom": 6.9, "centre_eV": -4.34, "lower_mark_eV": -7.5, "upper_mark_eV": -1.1}, "P 3p": {"electrons_per_atom": 1.1, "centre_eV": -6.16, "lower_mark_eV": -9.5, "upper_mark_eV": -2.9}, "O 2p": {"electrons_per_atom": 5.0, "centre_eV": -3.8, "lower_mark_eV": -7.7, "upper_mark_eV": -1.3}}, "shares_within_0.3_eV_of_the_valence_band_top_percent": {"Co 3d": 75, "O 2p": 23, "P 3p": 1, "the rest": 1}, "shares_within_0.3_eV_of_the_conduction_band_bottom_percent": {"Co 3d": 60, "O 2p": 39, "the rest": 1}, "shares_of_the_highest_filled_state_percent": {"Co 3d": 72, "O 2p": 25, "P 3p": 1, "the rest": 1}, "shares_of_the_lowest_empty_state_percent": {"Co 3d": 58, "O 2p": 41, "the rest": 1}}, "structure": {"cell": {"a": 7.196, "b": 7.783, "c": 9.269, "beta": 109.77}, "sites": [["Co", "2a", 0, 0, 0], ["Co", "4e", 0.1956, 0.1251, 0.5312], ["P", "4e", 0.1137, 0.7121, 0.8019], ["P", "4e", 0.4007, 0.0406, 0.2895], ["O", "4e", 0.0011, 0.2137, 0.8711], ["O", "4e", 0.0345, 0.5796, 0.8884], ["O", "4e", 0.1312, 0.615, 0.3795], ["O", "4e", 0.2664, 0.1069, 0.1318], ["O", "4e", 0.3257, 0.6507, 0.8095], ["O", "4e", 0.3721, 0.152, 0.4137], ["O", "4e", 0.3851, 0.5127, 0.1923]], "relaxed_in": "r²SCAN+U (U = 2.3 eV on Co)", "starting_structure": "a calculated one from the Materials Project"}, "ground_state": {"method": "r²SCAN+U", "program": "our DFT code", "energy_above_hull_meV_per_atom": 42, "magnetic_order": "antiferromagnetic", "kind_of_order_is_decided_in_this_method": false}, "notes_on_the_results": {"notes": ["The remaining notes are on the crystal's structure and ground state.", "The electrons with a U may settle in several states, and this is the lowest that a search found in this cell."]}, "run_times": {"this_property": ["Our DFT code, r²SCAN+U single point with density of states (42 atoms, 80 k-points, 392-point k-mesh for the density of states, spin-polarised): 5.0 min on 16 vCPUs (AMD EPYC)."]}}